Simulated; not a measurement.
{"formula": "Zr4CoPd", "space_group": "P4/mcc", "property": "optical response and colour of a metal", "method": {"name": "r²SCAN", "program": "dft", "known_error": "In our tests on 21 metals, its reflectance near 633 nm missed the measured one by 4 percentage points in the median, but by 19 to 28 in copper, TiN and AuAl₂, and in an earlier test by 38 in VN."}, "notes": ["The spectrum is that of independent particles, without local fields or spin–orbit coupling. The free electrons' damping isn't calculated, but taken as 0.1 eV. The transitions between bands are smeared by 0.1 eV, and their lifetimes, which would smooth peaks and dips, are left out.", "A reflectance is a flat surface's at normal incidence, and the colour is that of its mirror reflection in daylight. They and ε are means over polarisations. The film is free-standing and has that mean ε, and the sunlight is AM1.5G. The sphere is far smaller than the wavelength, and a value for a range is a mean over photon energy. The dip is the lowest clear local minimum from 390 to 750 nm, and its place is only rough.", "The lowest plasmon is taken as the first energy at which ε₁ rises through zero with an ε₂ under 2, or under 5 if that zero is sharp. The strongest peak of energy loss can lie far higher. Over 8 eV ε₁ often grazes zero, so the plasmon can be many eV wide, and another zero could have counted. Its energy hasn't been tested against measurement.", "The remaining notes are on the crystal's structure and ground state.", "r²SCAN puts the magnetic metals Cr, Fe and Co too low in energy beside many of their compounds, so one that has been made can seem unstable, most of all where that element is among its competing phases."], "structure": {"cell": {"a": 6.5, "c": 5.456}, "sites": [["Zr", "8m", 0.1524, 0.3229, 0], ["Co", "2a", 0, 0, 0.25], ["Pd", "2c", 0.5, 0.5, 0.25]], "relaxed_in": "r²SCAN", "starting_structure": "a calculated one from the Alexandria database"}, "values": {"unscreened_plasma_energy_of_free_electrons_eV": 2.45, "polarisation_of_plasmon_and_onset": "none, as they are those of the mean ε", "lowest_plasmon_eV": 15.8, "interband_onset_eV": null, "reflectance_percent": {"450 nm": 53, "550 nm": 58, "633 nm": 62, "650 nm": 63}, "permittivity_at_633_nm": {"ε1": -7.3, "ε2": 22}, "dip_in_reflectance": {"wavelength_nm": 470, "reflectance_percent": 52}, "interband_ε2": {"0.5 eV": 116, "0.75 eV": 73, "1 eV": 48, "1.25 eV": 45, "1.5 eV": 34, "2 eV": 21, "3 eV": 16, "5 eV": 9.1}, "plasmonic_quality_−ε1/ε2_at_633_nm": 0.34, "colour_CIELAB": {"L*": 81, "a*": 2, "b*": 4, "C*": 5}, "sunlight_absorbed_by_an_opaque_piece_percent": 36, "daylight_through_a_10_nm_film_percent": 23, "width_of_hyperbolic_range_eV": 0.0, "absorption_of_a_small_sphere_in_water_um2_per_um3": {"400 to 700 nm": 15, "700 to 1350 nm": 3.8}, "mean_interband_ε2_from_800_to_2500_nm": 59}, "ground_state": {"method": "r²SCAN", "program": "dft", "energy_above_hull_meV_per_atom": 19, "magnetic_order": "none"}, "notes_on_the_results": {"notes": ["The free electrons' plasma energy is 2.45 eV (2.4 across c and 2.5 along c). With the transitions between bands, the lowest plasmon lies at 15.80 eV, where the mean ε₁ rises through zero and ε₂, with the free electrons' part, is 0.77.", "The mean ε₂ of the transitions between bands is already over 1 at 0.3 eV, the lowest energy that is looked at, so no onset is given. A clear window, in which it stays under 1 just above the plasmon, is looked for only where the plasmon lies under 5 eV.", "At 633 nm, depending on the polarisation, it reflects 59% across c and 67% along c, a contrast of 8 points.", "The absorption of a small sphere of it in water has no strong, clear peak between 0.5 and 5 eV, but rises to 58 μm² per μm³ by 5 eV. The sphere's plasmon needs ε₁ near −3.5 and a small ε₂.", "From 0.43 eV to 1.27 eV, ε₁ is negative for one polarisation and positive for another. But to count as hyperbolic it has to be larger in size than ε₂ in both, and no such range is 0.05 eV wide. Within that stretch it comes nearest at 1.08 eV, where ε is −15 + 43i across c and 14 + 53i along c."]}, "run_times": {"this_property": ["r²SCAN single point with independent-particle optics (12 atoms, 250 k-points, 211 bands, k·p interpolation between the k-points): 2.0 min on 4 vCPUs (AMD EPYC)."]}}